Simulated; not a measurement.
{"formula": "CaLa2MgCo", "space_group": "P4/mmm", "property": "orbital make-up of the electronic states", "method": {"name": "r²SCAN, with Löwdin's projections of the states", "program": "our DFT code", "known_error": "In our tests on 61 crystals, our DFT code and VASP agreed within 0.05 eV on a centre and 1 point on a share nine times in ten, but another choice of orbitals often changes a share by 10 to 60% of itself, and typically moves a centre by 0.1 eV, or by 0.3 for an early metal's d and 0.7 for a metal's p."}, "notes": ["Our DFT code projects the states on free atoms' orbitals, made orthogonal by Löwdin's method, and our own script averages over energy, so counts and shares are approximate.", "A shell's centre is the mean energy of the middle 80% of its filled states, over all its element's atoms, and its marks are the means around their 10% and 90% points. Its count includes its share of the bonds, so a formally empty shell has one too.", "Energies are from the Fermi level, and states are counted down to −12 eV, or −17 for La 5d. A shell may have gaps between its marks, so its centre is a mean and needn't be a level. Weight in a distant band can pull a mark far out, and the centre too.", "Densities of states are of both spins, and are converged to about 5%, except beside narrow peaks and in dips. Those at the Fermi level are averaged over about 0.1 eV, so beside a steep edge they take in its tail.", "The rest of the states lies in shells that aren't named, such as most elements' outer s, or in no orbital, as between the atoms. Most metals' empty p shells aren't projected on, so their neighbours' counts and shares take in part of that weight.", "The empty d shell of Ca is projected on for the shares, and not for the counts.", "The d shells of Ca and La are wide enough to take in part of the neighbours' states, so their weight in the filled states and at the Fermi level can be too high.", "The f shell of La is empty in the free atom, so its count is mixed in from other states, and its weight in the filled states and at the Fermi level depends much on the projection.", "The remaining notes are on the crystal's structure and ground state.", "r²SCAN puts the magnetic metals Cr, Fe and Co too low in energy beside many of their compounds, so one that has been made can seem unstable, most of all where that element is among its competing phases."], "structure": {"cell": {"a": 5.308, "c": 5.38}, "sites": [["Ca", "1a", 0, 0, 0], ["La", "2e", 0, 0.5, 0.5], ["Mg", "1c", 0.5, 0.5, 0], ["Co", "1d", 0.5, 0.5, 0.5]], "relaxed_in": "r²SCAN", "starting_structure": "a calculated one from the Alexandria database"}, "values": {"filled_shells": {"La 5d": {"electrons_per_atom": 2.6, "centre_eV": -1.58, "lower_mark_eV": -2.9, "upper_mark_eV": -0.3}, "La 4f": {"electrons_per_atom": 0.2, "centre_eV": -1.26, "lower_mark_eV": -2.2, "upper_mark_eV": -0.3}, "Co 3d": {"electrons_per_atom": 8.0, "centre_eV": -1.78, "lower_mark_eV": -2.4, "upper_mark_eV": -1.0}}, "states_at_the_fermi_level_per_eV_per_atom": 0.75, "mean_states_per_eV_per_atom_in_ranges_from_the_fermi_level": {"−1.5 to 0 eV": 0.9, "−0.3 to 0 eV": 0.68, "0 to 0.3 eV": 1.02, "0 to 1.5 eV": 1.2}, "shares_at_the_fermi_level_percent": {"La 5d": 52, "Ca 3d": 12, "Co 3d": 10, "La 4f": 4, "the rest": 22}, "states_at_the_fermi_level_per_eV_per_atom_of_its_element": {"Ca 3d": 0.46, "La 5d": 0.97, "La 4f": 0.073, "Co 3d": 0.39}}, "ground_state": {"method": "r²SCAN", "program": "our DFT code", "energy_above_hull_meV_per_atom": 88, "magnetic_order": "none"}, "notes_on_the_results": {"notes": ["Within 1.5 eV of the Fermi level the density of states, per eV and atom and averaged over about 0.1 eV, is highest (1.81) at the upper end of that range. Within 1.5 eV of the Fermi level it is lowest (0.62) at −0.70 eV."]}, "run_times": {"this_property": ["Our DFT code, r²SCAN single point with density of states, 2 runs (5 atoms, 7×7×7 k-mesh, 2,028-point k-mesh for the density of states): 30 to 41 s each on 4 vCPUs (AMD EPYC).", "Of these, the runs added for the analysis of the shells (methods run: r²SCAN) used 2.7 vCPU-minutes.", "Of these, the runs added for the analysis of the Fermi level (methods run: r²SCAN) used 2.0 vCPU-minutes.", "A calculation may also rest on runs that weren't added for it."]}}